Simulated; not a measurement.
{"title": "Selective deposition: a molecule's loss from a full layer of APTES [(3-aminopropyl)triethoxysilane] on amorphous Al₂O₃ with 7.2 OH per nm², by heat", "notation": "A star marks what is bound to the surface. Where an atom or a bond is called the face's, it may be the layer's.", "scope": "Only a few sorts of loss were searched, and “the by-product” is whatever leaves the layer. The molecule's going back as it came isn't among them. A step that takes a proton of the face's was tried only for a molecule with one nearby. No other isomer of what leaves was searched.", "series": [{"series": "Selective deposition: a molecule's loss from a layer of APTES [(3-aminopropyl)triethoxysilane] on each surface, by heat", "what_changes": "the surface"}, {"series": "Selective deposition: a molecule's loss from a layer of each inhibitor on amorphous Al₂O₃ with 7.2 OH per nm², by heat", "what_changes": "the inhibitor"}], "method": {"slab": "The slab was cut from a glass that the learned potential PET-MAD-S 1.6 quenched from the melt, and that r²SCAN+rVV10 relaxed to zero stress. Its lower part is held, and carries three split water molecules. That potential placed the water, and annealed the slab, and r²SCAN+rVV10 then chose among several forms. It carries a layer of SiC₇H₁₈NO₂ from APTES, held by Si–O and N–Al bonds, in place of some of the face's H (APTES + H* → SiC₇H₁₈NO₂* + C₂H₆O), with 1 in the cell, or 0.9 per nm². Learned potentials proposed that packing, and it's full by our own criterion. For each sort of loss up to three molecules were tried, from the half that the potential finds better held (or the nearest pairs, for a disulfide), and the easiest is given. A weaker one may go sooner, and the last ones later. For this record DFT relaxed all but the 52 held atoms of the slab's 139 (Al₃₆SiC₇H₃₁NO₆₃), in a periodic cell of 10.36 by 10.70 Å at 90° (1.11 nm²) that is 30 Å high.", "dft": "Plane-wave PAW DFT, with a cutoff of 540 eV (around which the plane waves fade out), the Γ point alone, Gaussian smearing of 0.01 eV and a dipole correction. Each gas is one molecule in a box, at the same cutoff. Structures were converged on r²SCAN+rVV10's own forces, to 0.03 eV/Å unless a doubt says otherwise, by our optimiser, in which a learned potential only chooses the next point. Each energy is then a single point with a search for lower electronic states, magnetic ones included. The values in HSE06-D3(BJ), optB88-vdW, rev-vdW-DF2 and ωB97M-V are such single points on r²SCAN+rVV10's structures, and not those methods' own minima or saddles.", "search_for_reactions": "The sorts of reaction were chosen by rule, from the molecule's groups and the face's sites. Each was searched with the potential PET-MAD (PET-MAD-S 1.6, learned from r²SCAN without spin), with D3(BJ) added, from many conformers at a few sites of each kind, by climbing from half-made bonds and by driving them. DFT followed the likeliest paths of the likeliest sorts, going by their tops and by how firmly their products are held. A product is its own path's, and a lower one may lie at another site. A saddle has a negative curvature in DFT, and was followed down on both sides. No barrier was searched for between the layer and a path's own start. A lower path, or another reaction altogether, may exist.", "warnings": "The optimiser's points go through the program's interface for dynamics, which can warn of a trajectory's energy whenever the search jumps to an unrelated structure. A real change of electronic state at a given structure shows against its single point, and is then listed as a doubt.", "states": "All of these are r²SCAN+rVV10's, unless a key names another method. An atom's number is its place in the cell, and a bonded neighbour is any atom within about 1.3 times the sum of the covalent radii, which at a saddle can be a mere contact. Energies count from the surface before the step, with any arriving gas far away. An imaginary wavenumber is from DFT's curvature along a direction that the optimiser's model gave, so its size is a lower limit. A slab's gap and edges are those of the whole thin slab at its k-points, surface states and underside included, so they aren't the material's own. Where a molecule has no bound empty level, its LUMO is a state of its box. The dipole is the whole cell's, and is positive where its positive end is on top. Lists of vibrations hold the other atoms still, and so can give a smaller imaginary one. Positions are those of the molecule and the atoms that hold it, with the vacuum along +z."}, "known_errors": ["This method's transition states missed our check against measurements: r²SCAN+rVV10 put 18 of 19, mostly of small molecules on silicon and metals, lower against the gas than experiments do, and was off by 0.38 eV on average (76% of their mean size, or 3.7 decades in a rate at 250 °C), and rev-vdW-DF2 by 0.30 eV (59%). A second check judged r²SCAN+rVV10's mean errors by pass marks that we fixed beforehand. Its measurements are mostly of small molecules, and its desorptions mostly of weakly bound ones, near 200 K. The 55 free-energy barriers to desorption from metals were 22% off, mostly too high, which passes, but is no better than guessing one value for all (rev-vdW-DF2 was 30% off, mostly too low, and misses). Without Au and Ag r²SCAN+rVV10's error is 32%, which would miss. The 31 on bare oxides and graphite were 18% off, which passes (rev-vdW-DF2 was 29% off, and misses). The 20 prefactors of desorption were 1.5 decades off, mostly too high, which only just passes, but is no better than guessing one value for all. The 16 free-energy barriers to a first reaction on metals were 26% off, mostly too low, which misses (rev-vdW-DF2 was 26% off, mostly too low, and misses). The 14 free-energy barriers to a layer's decomposition on metals were 51% off, mostly too high, which misses, and is no better than guessing one value for all (rev-vdW-DF2 was 50% off, and misses). The worst was four times too high, in a perfect layer that left its fragments no free site, and 3 more layers gave no value. The 10 chances that a precursor reacts at a collision were 4.2 decades off, too high in 8, which misses, and is no better than guessing one value for all (rev-vdW-DF2 was 4.0 decades off, too high in 8, and misses). About half of those references are our estimates from the dose that saturates a face, whereas the calculation is for its best site. The 12 chances that H₂ or CH₄ reacts at a collision with a metal were 1.6 decades off, too high in 12, which passes (rev-vdW-DF2 was 1.0 decades off, too high in 10, and passes). The 43 full layers' densities were 27% off, which misses. On metals the outcome was right for 42 of 43 molecules that react on heating, and 18 of 27 that leave whole, which misses. Another 5 of its slowest cases hadn't ended. No rate was checked for a precursor of Mo, Ru or Hf, on a native oxide, or for any precursor on a layer.", "Outside the rates, energies are electronic ones, extrapolated to no smearing, with no zero-point, thermal or entropy terms and no spin–orbit coupling. They hold for this slab and coverage, and the slab's size wasn't varied for this case.", "The layer is one small, perfect patch, and its neighbours' rearranging adds noise to every energy. A molecule beside a gap, a step or an earlier loss may go much sooner. One that has made further bonds to the face or to its neighbours, which this layer leaves out, may go much later.", "These are calculated steps on ideal slabs, and no forecast of whether or where a film grows, even where the methods agree. A rule that we built on such steps called 22 of 50 published cases of selective deposition rightly (44%), where always saying “no selectivity” gets 25.", "The Al₂O₃ slab isn't in its lowest form. The values here count from the slab as it was prepared, unless they say otherwise."], "doubts": ["This is one patch of 1.1 nm² of one glass, whose sites differ from each other and from other patches'."], "reactions": [{"sort": "leaving with a proton of the face's", "equation": "C₇H₁₈NO₃Si* + H* → C₇H₁₉NO₃Si", "reacting_bonds": {"where_the_path's_search_began": "with the proton of an OH bonded to two Al, for the first molecule that was tried", "bonds_to_form": ["H110–O109"], "bonds_to_break": ["O85–H110"], "bonds_free_to_break_or_stay": ["N111–Al89", "O109–Al73"]}, "outcome": "One saddle was found on the path.", "values": [{"quantity": "energy of the highest saddle, from the surface before it", "eV": {"r²SCAN+rVV10": 0.8, "HSE06-D3(BJ)": 0.81, "optB88-vdW": 0.76, "rev-vdW-DF2": 0.73, "ωB97M-V": 0.87}, "agreement": "The slab's 5 methods with dispersion agree on the sign, and span 0.14 eV, or 18% of r²SCAN+rVV10's value."}, {"quantity": "largest rise to a saddle on the path itself", "definition": "The energy of the saddle less that of the path's start.", "eV": {"r²SCAN+rVV10": 0.9, "HSE06-D3(BJ)": 0.91, "optB88-vdW": 0.86, "rev-vdW-DF2": 0.83, "ωB97M-V": 0.98}, "agreement": "The slab's 5 methods with dispersion span 0.15 eV, or 17% of r²SCAN+rVV10's value."}, {"quantity": "reaction energy with all the products on the surface, from the surface before it", "eV": {"r²SCAN+rVV10": 0.7, "HSE06-D3(BJ)": 0.7, "optB88-vdW": 0.58, "rev-vdW-DF2": 0.57, "ωB97M-V": 0.72}, "agreement": "The slab's 5 methods with dispersion agree on the sign, and span 0.15 eV, or 21% of r²SCAN+rVV10's value."}, {"quantity": "reaction energy with the by-product in the gas, from the surface before it", "eV": {"r²SCAN+rVV10": 2.69, "HSE06-D3(BJ)": 2.78, "optB88-vdW": 2.73, "rev-vdW-DF2": 2.38, "ωB97M-V": 2.77}, "agreement": "The slab's 5 methods with dispersion agree on the sign, and span 0.40 eV, or 15% of r²SCAN+rVV10's value."}, {"quantity": "desorption energy of the by-product, which includes the surface's relaxation afterwards, with no barrier searched for", "eV": {"r²SCAN+rVV10": 1.99, "HSE06-D3(BJ)": 2.07, "optB88-vdW": 2.15, "rev-vdW-DF2": 1.81, "ωB97M-V": 2.05}, "agreement": "The slab's 5 methods with dispersion agree on the sign, and span 0.34 eV, or 17% of r²SCAN+rVV10's value."}], "states": [{"state": "the path's start", "is": "a minimum", "energy_eV": -0.09, "lengths_Å": {"H110–O109": 2.28, "O85–H110": 0.98, "N111–Al89": 2.05, "O109–Al73": 1.8}, "bonded_neighbours_Å": {"Al73": "O109 1.80, O76 1.88, O57 1.88, O82 1.89, O85 1.94", "O85": "H110 0.98, Al83 1.90, Al73 1.94", "Al89": "O90 1.84, O71 1.88, O81 1.90, O78 1.94, O56 2.14, N111 2.05", "O109": "Si115 1.59, Al73 1.80", "H110": "O85 0.98", "N111": "H123 1.02, H122 1.02, C112 1.49, Al89 2.05"}, "bader_charges_e": {"Al73": 2.6, "O85": -1.52, "Al89": 2.6, "O109": -1.67, "H110": 0.63, "N111": -1.18}, "gap_eV": {"r²SCAN+rVV10": 4.67, "HSE06-D3(BJ)": 5.73}, "dipole_e_Å": 0.15}, {"state": "the saddle", "is": "a saddle", "energy_eV": 0.8, "lengths_Å": {"H110–O109": 1.12, "O85–H110": 1.3, "N111–Al89": 2.06, "O109–Al73": 2.15}, "angles_deg": {"O85–H110–O109": 144, "Al73–O109–H110": 67}, "imaginary_wavenumber_per_cm": 266, "bonded_neighbours_Å": {"Al73": "O85 1.81, O57 1.83, O82 1.84, O76 1.85, O109 2.15, H110 2.00", "O85": "Al83 1.77, Al73 1.81", "Al89": "O90 1.83, O71 1.90, O81 1.90, O78 1.95, O56 2.11, N111 2.06", "O109": "H110 1.12, Si115 1.64, Al73 2.15", "H110": "O109 1.12, Al73 2.00", "N111": "H122 1.02, H123 1.02, C112 1.48, Al89 2.06"}, "bader_charges_e": {"Al73": 2.59, "O85": -1.62, "Al89": 2.59, "O109": -1.56, "H110": 0.64, "N111": -1.19}, "gap_eV": {"r²SCAN+rVV10": 4.6, "HSE06-D3(BJ)": 5.67}, "dipole_e_Å": 0.3, "other_bonds_since_the_reactants": "O74–Al83 parted"}, {"state": "the path's end", "is": "a minimum", "energy_eV": 0.7, "lengths_Å": {"H110–O109": 1.0, "O85–H110": 1.59, "N111–Al89": 2.05, "O109–Al73": 2.84}, "bonded_neighbours_Å": {"Al73": "O85 1.74, O57 1.78, O82 1.83, O76 1.84", "O85": "Al73 1.74, Al83 1.76", "Al89": "O90 1.83, O71 1.91, O81 1.91, O78 1.93, O56 2.12, N111 2.05", "O109": "H110 1.00, Si115 1.63", "H110": "O109 1.00", "N111": "H122 1.02, H123 1.02, C112 1.49, Al89 2.05"}, "bader_charges_e": {"Al73": 2.58, "O85": -1.67, "Al89": 2.59, "O109": -1.51, "H110": 0.65, "N111": -1.18}, "gap_eV": {"r²SCAN+rVV10": 4.55, "HSE06-D3(BJ)": 5.6}, "dipole_e_Å": 0.15, "other_bonds_since_the_reactants": "O74–Al83 parted"}, {"state": "the surface after the step", "is": "a minimum", "bonded_neighbours_Å": {"Al73": "O85 1.71, O57 1.79, O76 1.84, O82 1.86", "O85": "Al73 1.71, Al83 1.74", "Al89": "O90 1.82, O81 1.86, O71 1.87, O56 1.87, O78 1.92"}, "bader_charges_e": {"Al73": 2.58, "O85": -1.69, "Al89": 2.59}, "gap_eV": {"r²SCAN+rVV10": 4.41, "HSE06-D3(BJ)": 5.43}, "band_edges_from_the_vacuum_eV": {"r²SCAN+rVV10": {"highest_filled": -6.53, "lowest_empty": -2.12}, "HSE06-D3(BJ)": {"highest_filled": -7.33, "lowest_empty": -1.9}}, "dipole_e_Å": -0.19, "other_bonds_since_the_reactants": "O74–Al83 parted"}, {"state": "the leaving gas", "is": "a molecule of SiC₇H₁₉NO₃", "lengths_Å": {"H110–O109": 0.99}, "bonded_neighbours_Å": {"O109": "H110 0.99, Si115 1.63", "H110": "O109 0.99", "N111": "H123 1.01, H122 1.02, C112 1.47"}, "bader_charges_e": {"O109": -1.49, "H110": 0.62, "N111": -1.05}, "homo_lumo_gap_eV": {"r²SCAN+rVV10": 6.01, "HSE06-D3(BJ)": 6.46}}], "vibrations_at_its_top": {"method": "r²SCAN+rVV10, harmonic, with imaginary wavenumbers written as negative", "moving_atoms": "C7H19AlNO4Si", "zero_point_energy_less_the_reactants_eV": -0.1, "wavenumbers_per_cm": [3503, 3436, 3103, 3098, 3090, 3082, 3073, 3061, 3049, 3043, 3040, 3016, 3009, 3000, 2999, 2997, 2990, 2974, 1787, 1631, 1514, 1511, 1508, 1494, 1484, 1480, 1478, 1470, 1443, 1419, 1403, 1399, 1382, 1381, 1370, 1339, 1324, 1319, 1315, 1252, 1224, 1218, 1190, 1184, 1161, 1130, 1116, 1091, 1090, 1075, 1070, 1029, 1013, 993, 972, 957, 947, 941, 821, 812, 800, 797, 791, 771, 685, 662, 640, 530, 470, 462, 453, 424, 420, 410, 369, 362, 350, 288, 280, 267, 253, 244, 226, 204, 185, 167, 149, 132, 120, 114, 94, 90, 76, 67, 58, 47, 31, 6, -199]}, "positions_Å": {"the saddle": "O56 8.61 5.95 13.54; O57 2.75 8.51 12.97; O71 8.94 6.83 15.95; Al73 2.82 8.34 14.78; O76 3.51 6.62 14.90; O78 6.49 7.13 14.85; O81 6.02 4.67 14.90; O82 1.05 8.02 15.20; Al83 5.03 10.81 14.24; O85 3.65 9.94 14.92; Al89 7.60 5.62 15.37; O90 8.66 4.13 15.37; O109 2.95 8.90 16.85; H110 3.36 9.68 16.16; N111 7.17 5.30 17.35; C112 5.88 5.62 18.01; C113 5.66 7.12 18.08; C114 4.39 7.47 18.87; Si115 3.69 9.08 18.30; O116 2.66 9.62 19.45; C117 1.78 10.72 19.20; C118 0.37 10.24 18.94; O119 4.83 10.21 17.95; C120 5.68 10.85 18.90; C121 5.29 12.30 19.06; H122 7.93 5.75 17.86; H123 7.35 4.30 17.43; H124 5.09 5.15 17.43; H125 5.86 5.19 19.02; H126 6.53 7.61 18.55; H127 5.62 7.52 17.06; H128 4.57 7.45 19.95; H129 3.61 6.72 18.68; H130 2.13 11.31 18.34; H131 1.81 11.37 20.08; H132 -0.03 9.71 19.81; H133 0.40 9.54 18.10; H134 -0.26 11.09 18.69; H135 5.63 10.34 19.87; H136 6.70 10.76 18.53; H137 6.00 12.82 19.69; H138 4.29 12.40 19.50; H139 5.26 12.79 18.08", "the surface after the step": "O56 8.66 5.96 13.51; O57 2.76 8.54 12.90; O71 8.87 6.76 15.94; Al73 2.85 8.35 14.68; O76 3.51 6.65 14.89; O78 6.52 7.16 14.77; O81 6.06 4.71 14.91; O82 1.11 8.11 15.30; Al83 4.94 10.75 14.38; O85 3.69 9.78 15.11; Al89 7.66 5.64 15.06; O90 8.69 4.16 15.30"}}], "rates": {"about": "Rates are by transition-state theory, from each named method's energies on r²SCAN+rVV10's structures, with a value for each temperature. The spread is the range of the methods' logarithms. rev-vdW-DF2 and optB88-vdW are close kin, so their agreement shows little. Gases are ideal, with their translation, rigid rotation, symmetry number and spin. Calculated vibrations are r²SCAN+rVV10's harmonic ones, of the whole molecule and of the surface's light atoms that it engages. A small imaginary one counts as real, and any under 50 cm⁻¹ is raised to that. Every site is taken to cover 0.2 nm², to match the calculated one, to ignore its neighbours and to trap each molecule that strikes it while it's empty. Desorption follows from that by detailed balance. “At once” marks a constant over kT/h, about 10¹³ s⁻¹, where this theory fails and no spread is given. A reaction's rate is how fast an unreacted site is converted for good, if that were its only reaction. A layer's group that leaves as a molecule counts as lost only once it's in the gas. Tunnelling, other conformers and a weakly bound molecule's free gliding are left out, so the spread isn't the whole error. These are single steps on an ideal face, and not rates of growth.", "celsius": [150, 250, 350, 450], "reactions": [{"equation": "C₇H₁₈NO₃Si* + H* → C₇H₁₉NO₃Si", "vibrations": "calculated", "over_its_transition_state": {"log10_prefactor_per_second_at_250_C": 13.1, "arrhenius_activation_energy_eV_at_250_C": {"r²SCAN+rVV10": 0.71, "rev-vdW-DF2": 0.64, "optB88-vdW": 0.67, "HSE06-D3(BJ)": 0.73, "ωB97M-V": 0.79}, "log10_rate_constant_per_second": {"r²SCAN+rVV10": [4.6, 6.2, 7.3, 8.1], "rev-vdW-DF2": [5.5, 6.9, 7.9, 8.6], "optB88-vdW": [5.2, 6.7, 7.7, 8.5], "HSE06-D3(BJ)": [4.5, 6.1, 7.3, 8.1], "ωB97M-V": [3.8, 5.5, 6.8, 7.6], "spread": [1.7, 1.4, 1.1, 1.0]}}, "log10_reverse_rate_constant_per_second": {"r²SCAN+rVV10": [11.4, 11.5, 11.5, 11.6], "rev-vdW-DF2": [10.7, 10.9, 11.0, 11.2], "optB88-vdW": [10.5, 10.8, 10.9, 11.1], "HSE06-D3(BJ)": [11.3, 11.4, 11.5, 11.5], "ωB97M-V": [10.7, 10.9, 11.1, 11.2], "spread": [0.9, 0.7, 0.6, 0.5]}, "desorption_of_its_by_product": {"log10_prefactor_per_second_at_250_C": 19.7, "arrhenius_activation_energy_eV_at_250_C": {"r²SCAN+rVV10": 1.88, "rev-vdW-DF2": 1.7, "optB88-vdW": 2.04, "HSE06-D3(BJ)": 1.96, "ωB97M-V": 1.94}, "log10_rate_constant_per_second": {"r²SCAN+rVV10": [-2.7, 1.6, 4.5, 6.5], "rev-vdW-DF2": [-0.6, 3.3, 5.9, 7.8], "optB88-vdW": [-4.6, 0.0, 3.2, 5.4], "HSE06-D3(BJ)": [-3.7, 0.8, 3.8, 5.9], "ωB97M-V": [-3.5, 1.0, 3.9, 6.1], "spread": [4.0, 3.3, 2.7, 2.4]}}, "log10_rate_per_site_per_second": {"r²SCAN+rVV10": [-9.5, -3.7, 0.3, 3.1], "rev-vdW-DF2": [-5.8, -0.7, 2.8, 5.2], "optB88-vdW": [-10.0, -4.0, 0.0, 2.8], "HSE06-D3(BJ)": [-10.5, -4.5, -0.4, 2.5], "ωB97M-V": [-10.5, -4.4, -0.4, 2.5], "spread": [4.7, 3.8, 3.2, 2.7]}}]}, "run_times": ["r²SCAN+rVV10 relaxation, with the learned potential PET-MAD choosing the steps, 2 runs (108 to 139 atoms): 47 to 114 s each on 16 vCPUs (AMD EPYC, Intel Xeon).", "r²SCAN+rVV10 single point, with a search for lower electronic states, 6 runs (108 to 139 atoms): 41 to 186 s each on 16 vCPUs (AMD EPYC, Intel Xeon).", "search for the step's paths with the learned potential PET-MAD and D3(BJ) (139 atoms): 3,860 s on 32 vCPUs (AMD EPYC).", "r²SCAN+rVV10 search for saddles and their ends in the DFT code, with the learned potential PET-MAD choosing the steps (139 atoms): 273 s on 16 vCPUs (AMD EPYC).", "r²SCAN+rVV10 relaxation of a molecule in the DFT code, with the learned potential PET-MAD choosing the steps (31 atoms): 273 s on 16 vCPUs (Intel Xeon).", "r²SCAN+rVV10 single point of a molecule in the DFT code, with a search for lower electronic states (31 atoms): 80 s on 16 vCPUs (Intel Xeon).", "rev-vdW-DF2 single point of a molecule in the DFT code, with a search for lower electronic states (31 atoms): 25 s on 16 vCPUs (AMD EPYC).", "optB88-vdW single point of a molecule in the DFT code, with a search for lower electronic states (31 atoms): 27 s on 16 vCPUs (AMD EPYC).", "HSE06-D3(BJ) single point of a molecule in the DFT code, with a search for lower electronic states (31 atoms): 130 s on 16 vCPUs (Intel Xeon).", "ωB97M-V single point of a molecule in the DFT code, with a search for lower electronic states (31 atoms): 91 s on 16 vCPUs (AMD EPYC).", "rev-vdW-DF2 single point, with a search for lower electronic states (139 atoms): 42 s on 16 vCPUs (AMD EPYC).", "optB88-vdW single point, with a search for lower electronic states (139 atoms): 53 s on 16 vCPUs (Intel Xeon).", "HSE06-D3(BJ) single point, with a search for lower electronic states (139 atoms): 588 s on 16 vCPUs (Intel Xeon).", "ωB97M-V single point, with a search for lower electronic states (139 atoms): 992 s on 16 vCPUs (Intel Xeon).", "rev-vdW-DF2 single points on 4 structures in the DFT code, with a search for lower electronic states (139 atoms): 189 s on 16 vCPUs (Intel Xeon).", "optB88-vdW single points on 4 structures in the DFT code, with a search for lower electronic states (139 atoms): 370 s on 16 vCPUs (Intel Xeon).", "HSE06-D3(BJ) single points on 4 structures in the DFT code, with a search for lower electronic states (139 atoms): 529 s on 16 vCPUs (AMD EPYC).", "ωB97M-V single points on 4 structures in the DFT code, with a search for lower electronic states (139 atoms): 1,982 s on 16 vCPUs (AMD EPYC).", "r²SCAN+rVV10 force constants by finite differences in the DFT code, 17 runs (31 to 139 atoms): 58 to 1,669 s each on 16 vCPUs (AMD EPYC, Intel Xeon)."]}